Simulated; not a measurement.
{"material": "amorphous W₅₉Cu₂₉Al₁₂", "nominal_atomic_percent": {"Al": 12.0, "Cu": 29.0, "W": 59.0}, "how_its_cells_were_made": "The learned potential PET-MAD-S 1.6 cooled 6 melts of about 100 atoms (starting temperature 2900 to 3300 K) at 32 to 98 K/ps, with its pressure corrected to DFT's, to 45% of their starting temperature, and then to 300 K in a few ps. VASP, in r²SCAN at one k-point, without spin, then relaxed each glass's atoms and volume at 0 K. So fast a quench leaves more disorder than a real glass has, and the composition may really crystallise or unmix.", "cells": 5, "density": {"method": "The volume that VASP's r²SCAN gave after the learned potential's quench.", "known_error": "Against 31 measured amorphous metals it was 3% high on average, and its root-mean-square error in a change was 9%.", "g_per_cm3": 14.5}, "resistivity": {"method": "Calculated by the Kubo–Greenwood formula, in r²SCAN without spin, by our plane-wave PAW DFT code, at 500 eV on a shifted 3×3×3 mesh. The formula's delta function is broadened to a half-width of 0.1 eV at 1/e of its height. The cells' conductivities are averaged over the axes and then over the cells. The structure is VASP's relaxed one, with no thermal motion, so the temperature enters only by the Fermi function. Spin–orbit coupling, localisation beyond the cell, and a real sample's impurities, voids and surfaces are left out.", "known_error": "It narrowly missed our bar on 93 measured amorphous metals with under 40% of Mn, Fe and Co. It was about 10% low on average, and the root-mean-square error of the logarithm was 26% (32% among films), against 53% for one constant. By a split made afterwards, the 71 that are based on transition metals give 21% against 28%, with 83% of clearly different pairs in the right order, where our bar is 85%. All ten that measure over 300 µΩ cm came out at 0.4 to 0.7 of that. Only one of the 93 held nitrogen, and none was a boride or phosphide of an early transition metal.", "numerical_tests": "In tests on other cells, a 4×4×4 mesh moved seven resistivities by −2 to +7%. In PBEsol, 200 atoms moved three glasses' by about 1%, and raised a better conductor's by 19%. Our own sum on VASP's matrix elements agreed within 3% in three cells, in r²SCAN and PBEsol.", "cautions": ["Some of these results are doubtful; see the notes after them."], "at_300_k_microohm_cm": 165.0, "its_standard_error_over_the_cells": 3.0, "by_cell_microohm_cm": {"1": 171.0, "2": 161.0, "3": 172.0, "4": 167.0, "5": 155.0}, "at_other_broadenings_microohm_cm": {"0.05 eV": 163.0, "0.2 eV": 164.0, "0.4 eV": 156.0}, "notes_on_the_results": {"cautions": ["In cells 2, 3 and 4, Bragg reflections are stronger than in most of our glasses, and such partial order can lower the resistivity.", "In cells 1 and 5, the program found no broadening at which the conductivity is level at 300 K.", "Among the checked alloys that were calculated at 100 to 200 µΩ cm, one constant did as well as this method (22%), so a small difference from another such alloy may not be real."]}}, "thermal_conductivity": {"method": "The electrons' part is from the same Kubo–Greenwood sums, in r²SCAN without spin, by our plane-wave PAW DFT code. The vibrations' part is by the harmonic theory of Allen and Feldman, in r²SCAN without spin, by our plane-wave PAW DFT code. That relaxed the atoms of cells 1 and 2 again, and found the force constants by perturbation theory, at 500 eV and Γ with the levels smeared by 0.2 eV. They were interpolated to 4×4×4 wavevectors, and the theory's delta function was given a standard deviation of 0.49 to 0.51 meV. The structure is frozen at every temperature. Anharmonicity and the long free paths of sound waves are left out.", "known_error": "It failed our check on 17 totals from laboratories, with a root-mean-square error of the logarithm of 44%, against 42% for a guess from one resistivity for all. Without one paper's three Fe–Sn films, whose values are indirect, those are 27 and 39%. By a split made afterwards, the seven non-magnetic ones, all bulk glasses of Zr or Pd, give 9 and 15%, but are too few to judge by. The electrons' part has the resistivity's error. In five non-magnetic glasses the vibrations' part was 0.4 to 0.8 of what the measured total leaves after the Wiedemann–Franz law. Only room temperature was compared.", "cautions": ["Some of these results are doubtful; see the notes after them."], "total_at_300_k_w_per_m_k": 4.92, "electrons_part_at_300_k_w_per_m_k": 4.39, "their_lorenz_number_v2_per_k2": 2.41e-08, "vibrations_part_at_300_k_w_per_m_k": 0.54, "total_by_temperature_w_per_m_k": {"100 K": 1.93, "150 K": 2.72, "200 K": 3.47, "250 K": 4.2, "300 K": 4.92, "400 K": 6.36, "500 K": 7.81, "600 K": 9.3}, "notes_on_the_results": {"cautions": ["In cell 1, some interpolated modes away from Γ are imaginary, and are left out."]}}, "thermopower": {"method": "The same Kubo–Greenwood sums, in r²SCAN without spin, by our plane-wave PAW DFT code.", "known_error": "It isn't converged in the mesh or the broadening, and halving or doubling that flipped its sign in about a third of 270 alloys. In three papers' nine glasses, eight of them based on Ca or Ga, its sign was right, and its root-mean-square error was 4 µV/K, against 6 for guessing zero. It didn't follow their changes with composition.", "at_300_k_microvolt_per_k": -0.4, "its_standard_error_over_the_cells": 1.0, "at_other_broadenings_microvolt_per_k": {"0.05 eV": 0.6, "0.2 eV": 0.6}}, "density_of_states": {"method": "Our sums over the same levels, in r²SCAN without spin, by our plane-wave PAW DFT code, each broadened by exp(−x²/s²) with s = 0.15 eV, and counting both spins.", "known_error": "It wasn't checked against measurements. A measured Sommerfeld coefficient is larger than the bare one, by the electrons' coupling to vibrations and spins.", "at_the_fermi_level_per_ev_and_atom": 0.54, "bare_sommerfeld_coefficient_mj_per_k2_and_mole_of_atoms": 1.3, "by_depth_below_the_fermi_level_per_ev_and_atom": {"0.5 eV": 0.67, "1 eV": 0.78, "1.5 eV": 0.91, "2 eV": 1.03, "2.5 eV": 1.23, "3 eV": 1.58, "3.5 eV": 1.72, "4 eV": 1.76, "4.5 eV": 1.2, "5 eV": 0.9, "5.5 eV": 0.76, "6 eV": 0.4, "6.5 eV": 0.25, "7 eV": 0.18, "7.5 eV": 0.13, "8 eV": 0.13}}, "thermodynamics": {"method": "Our harmonic sums over the modes of cells 1 and 2, in r²SCAN without spin, by our plane-wave PAW DFT code, at constant volume and with no part for electrons or spins.", "known_error": "They weren't checked against measurements. They leave out anharmonicity, expansion, the glass transition and the configurational entropy.", "heat_capacity_j_per_g_k": {"100 K": 0.124, "150 K": 0.154, "200 K": 0.168, "250 K": 0.176, "300 K": 0.18, "400 K": 0.185, "500 K": 0.187, "600 K": 0.189}, "vibrational_entropy_at_300_k_j_per_k_and_mole_of_atoms": 35.0, "zero_point_energy_mev_per_atom": 30.5}, "notes_on_the_results": {"remarks": ["1 of the 6 melts showed Bragg peaks at first, and ended amorphous only when cooled again, faster.", "One melt gave no relaxation. The relaxation stalled."]}, "run_times": ["r²SCAN ground state and Kubo–Greenwood sums in our DFT code, 5 runs (98 to 102 atoms): 245 to 303 s each on 16 vCPUs (AMD EPYC).", "r²SCAN relaxation, perturbation theory and Allen–Feldman sums in our DFT code, 2 runs (98 to 102 atoms): 743 to 925 s each on 16 vCPUs (AMD EPYC)."]}